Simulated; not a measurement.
{"formula": "CeSbOS2", "space_group": "P2_1/m", "property": "Bader charges", "method": {"name": "r²SCAN+rVV10, with Bader's analysis of the density", "program": "our DFT code", "known_error": "In our tests on over 100 crystals, our DFT code's and VASP's mean charges of an element differed by 0.01 e in the median, and by about 0.3 e at most, in perchlorates, where our DFT code's match a calculation with all the electrons."}, "notes": ["Sites are numbered by element in the order of the structure's list, and are given only where an element's atoms differ by 0.05 e or more.", "A Bader charge is not an oxidation state: in a salt it's usually smaller, and in an alloy it also counts how the atoms share the space.", "Our own script averages the atoms' charges, and gives any maximum of the density on a bond between two like atoms of a non-metal or metalloid to those atoms.", "Electrons between the atoms, as in an electride, count as an atom's unless the density has a maximum there.", "The values leave out spin–orbit coupling.", "The remaining notes are on the crystal's structure and ground state.", "r²SCAN leaves the 4f electron of trivalent Ce at the Fermi level, which can make an insulator a metal. A partly filled 4f shell has several states in r²SCAN, and a calculation can end in one that is up to 0.1 eV per atom above the lowest.", "r²SCAN+rVV10 can give a metal moments that are too large, or that the real one lacks, and can choose the wrong order."], "caution": "The crystal's structure or ground state is in some doubt; see the notes after the results.", "values": {"mean_charges_e": {"Ce": 2.12, "Sb": 1.15, "O": -1.29, "S": -0.99}, "charges_of_unlike_sites_e": {"S1": -0.9, "S2": -1.08}, "mean_basin_volumes_Å3": {"Ce": 17.7, "Sb": 22.0, "O": 11.9, "S": 25.5}}, "structure": {"cell": {"a": 3.996, "b": 4.022, "c": 12.849, "beta": 96.7}, "sites": [["Ce", "2e", 0.2114, 0.25, 0.4029], ["Sb", "2e", 0.3085, 0.25, 0.8827], ["O", "2e", 0.7489, 0.25, 0.5005], ["S", "2e", 0.0917, 0.25, 0.1306], ["S", "2e", 0.3254, 0.25, 0.6948]], "relaxed_in": "r²SCAN+rVV10", "starting_structure": "a calculated one, made by putting other elements into a structure from the Materials Project or the Crystallography Open Database and relaxing it with the learned potential PET-OMat"}, "ground_state": {"method": "r²SCAN+rVV10", "program": "our DFT code", "energy_above_hull_meV_per_atom": 0, "magnetic_order": "ferromagnetic", "kind_of_order_is_decided_in_this_method": false}, "notes_on_the_results": {"notes": ["The remaining notes are on the crystal's structure and ground state.", "The crystal's relaxation began in space group P4/nmm with 10 atoms in the primitive cell, and didn't keep that symmetry.", "The magnetic order is undecided, since the lowest states are too close to rank with confidence."]}, "run_times": {"this_property": ["Our DFT code, r²SCAN+rVV10 single point with Bader charges (20 atoms, 240 k-points, spin-polarised): 5.2 min on 16 vCPUs (Intel Xeon)."]}}